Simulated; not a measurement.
{"formula": "C18H4Cl4N4S4", "space_group": "P-1", "property": "relaxed structure and formation energy", "method": {"name": "r²SCAN+rVV10", "program": "dft", "known_error": "On molecular and organic crystals with hydrogen in our tests, none with a Hubbard U, it put 14 formation energies 0.1 eV per atom below their measured enthalpies, and made volumes 5% too small, on average. Its competing phases and elements may have used any of our builds. Put on one zero, their energies agreed within 0.13 meV per atom in nine of ten, but about one magnetic run in fifty ended in another state."}, "notes": ["A learned potential took the relaxation's first steps, and DFT finished it. No distortion of lower symmetry was looked for, except any that an order of spins or orbitals brings, so the crystal may be unstable against one.", "The hull is built from a list of measured and predicted phases of these elements, in the same method. Most of those were relaxed by a learned potential and then loosely by DFT, which in a few left the potential's cell as it was.", "The cohesive energy is relative to free atoms, and not to free molecules.", "An organic compound can lie far above the hull and still keep, since its bonds change only over high barriers.", "The groups are judged by their atoms' distances, and leave out bonds to metals.", "A label such as C1 counts that element's sites, in the structure's order.", "The formation energy is relative to graphite, H₂ molecules, N₂ molecules, orthorhombic S₈ and Cl₂ molecules.", "Our list of phases has no other structure of this formula, so none was compared."], "caution": "Some of these results are doubtful; see the notes after them.", "values": {"formation_energy_eV_per_atom": 0.087, "energy_above_hull_meV_per_atom": 263, "cohesive_energy_eV_per_atom": 5.35, "band_gap_eV": 1.26, "gap_is_direct": false, "least_direct_gap_eV": 1.39, "density_g_per_cm3": 2.0, "volume_Å3_per_atom": 13.31, "magnetic_order": "none", "covalent_groups_of_non_metals_per_formula_unit": {"C18H4Cl4N4S4": 1}, "dimensions_of_bonding": 0, "is_polar": false, "nearest_neighbours_Å": {"C–H": 1.08, "C–N": 1.3, "C–C": 1.35, "C–Cl": 1.72, "C–S": 1.74}, "neighbours": {"C1": "1 C at 1.35 Å and 2 S at 1.75 Å", "C2 and C5": "2 C at 1.38 to 1.41 Å (121° apart) and 1 Cl at 1.72 Å", "C3 and C6": "1 N at 1.37 Å and 2 C at 1.40 to 1.43 Å", "C4 and C7": "1 N at 1.30 Å, 1 C at 1.44 Å (N–C–C 122 to 123°) and 1 S at 1.74 Å", "C8 and C9": "1 H at 1.08 Å and 2 C at 1.38 to 1.40 Å (C–C–C 120°)", "H1 and H2": "1 C at 1.08 Å", "N1 and N2": "2 C at 1.30 to 1.37 Å (116° apart)", "S1 and S2": "2 C at 1.74 to 1.75 Å (96° apart)", "Cl1 and Cl2": "1 C at 1.72 Å"}, "lowest_mixture_of_other_formulas": [{"formula": "C", "share_of_atoms": 0.529}, {"formula": "S2Cl2", "space_group": "Fdd2", "share_of_atoms": 0.176, "formation_energy_eV_per_atom": -0.269, "structure_is_from": "the Materials Project"}, {"formula": "NH4Cl", "space_group": "P-43m", "share_of_atoms": 0.176, "formation_energy_eV_per_atom": -0.706, "structure_is_from": "the Materials Project"}, {"formula": "N2", "space_group": "P4_2/mnm", "share_of_atoms": 0.088, "formation_energy_eV_per_atom": -0.047, "structure_is_from": "the Materials Project"}, {"formula": "S", "share_of_atoms": 0.029}], "energy_above_that_mixture_meV_per_atom": 263}, "measured": ["Measured at 93 K: a = 6.100 Å, b = 7.630 Å, c = 10.250 Å, α = 87.63°, β = 78.95° and γ = 77.90° (Journal of the American Chemical Society, 2006; COD 4110780). The relaxed volume is 1.1% smaller. In the measured cell, the relaxed fractional coordinates put every atom but H within 0.04 Å of its measured place, and every H within 0.15 Å. A measured place of H is often rough, above all where it was found with X-rays, which hardly see H and put it too near the atom that it is bonded to.", "Measured: volume 13.47 Å³/atom (93 K, diffraction)."], "structure": {"cell": {"a": 6.064, "b": 7.554, "c": 10.287, "alpha": 87.89, "beta": 78.63, "gamma": 78.41}, "sites": [["C", "2i", 0.0013, 0.0335, 0.0599], ["C", "2i", 0.1089, 0.6054, 0.2886], ["C", "2i", 0.1116, 0.7103, 0.506], ["C", "2i", 0.1145, 0.8101, 0.7106], ["C", "2i", 0.1227, 0.3061, 0.6999], ["C", "2i", 0.1209, 0.198, 0.4833], ["C", "2i", 0.121, 0.0997, 0.2779], ["C", "2i", 0.224, 0.6117, 0.3906], ["C", "2i", 0.2359, 0.208, 0.5878], ["H", "2i", 0.4001, 0.5405, 0.3834], ["H", "2i", 0.4129, 0.1386, 0.5795], ["N", "2i", 0.2279, 0.7167, 0.6061], ["N", "2i", 0.2357, 0.1023, 0.372], ["S", "2i", 0.2412, 0.8317, 0.8455], ["S", "2i", 0.2485, 0.9901, 0.128], ["Cl", "2i", 0.2491, 0.4907, 0.1446], ["Cl", "2i", 0.2677, 0.3238, 0.8252]], "relaxed_in": "r²SCAN+rVV10", "before_relaxation": {"source": "a measured one from the Crystallography Open Database", "space_group": "P-1", "cell": {"a": 6.1, "b": 7.63, "c": 10.25, "alpha": 87.63, "beta": 78.95, "gamma": 77.9}, "sites": [["C", "2i", 0.002, 0.0318, 0.0593], ["C", "2i", 0.109, 0.6056, 0.2886], ["C", "2i", 0.11, 0.7097, 0.5059], ["C", "2i", 0.113, 0.8119, 0.7113], ["C", "2i", 0.117, 0.3048, 0.7011], ["C", "2i", 0.119, 0.1999, 0.4851], ["C", "2i", 0.122, 0.098, 0.2778], ["C", "2i", 0.226, 0.6105, 0.3896], ["C", "2i", 0.235, 0.2082, 0.5896], ["H", "2i", 0.3815, 0.5484, 0.3785], ["H", "2i", 0.3929, 0.1494, 0.5867], ["N", "2i", 0.2314, 0.7171, 0.6063], ["N", "2i", 0.2381, 0.1017, 0.3729], ["S", "2i", 0.2417, 0.8308, 0.8471], ["S", "2i", 0.2494, 0.9906, 0.1282], ["Cl", "2i", 0.2497, 0.4898, 0.1451], ["Cl", "2i", 0.2635, 0.3229, 0.8276]]}}, "notes_on_the_results": {"notes": ["The strongest bonds, judged by their lengths, form separate C₁₈H₄N₄S₄Cl₄ groups, and the shortest contact between those is H–H at 2.62 Å. Between atoms other than H it is C–N at 3.36 Å.", "No moments survive from a start with parallel spins.", "The band gap is indirect, from the zone-boundary point k = (0, 0.5, −0.5) to the zone-boundary point k = (0.5, 0, 0). The least direct gap lies at a point near k = (0, 0.07, −0.08). Here k is in the reciprocal axes of the conventional cell.", "In our tests on crystals of molecules, so narrow a gap in r²SCAN+rVV10 was typically 25 to 40% narrower than HSE06's, which may itself be too narrow."]}, "run_times": {"relaxation_and_ground_state": ["The learned potential PET-MAD, first guess at the structure, which DFT may not use (34 atoms): 31 s on 4 vCPUs (AMD EPYC).", "r²SCAN+rVV10 single point (34 atoms, 18 k-points, spin-polarised): 11 s on 16 vCPUs (AMD EPYC).", "r²SCAN+rVV10 relaxation, 3 runs (34 atoms): from 10 s (24 k-points, 2 steps) to 23 s (18 k-points, 11 steps) on 16 vCPUs, summing to 46 s.", "r²SCAN+rVV10 single point with band energies, 2 runs (34 atoms, 24 k-points): 16 s (bands at 51 k-points) and 18 s (bands at 118 k-points) on 16 vCPUs (AMD EPYC).", "Together these used 26 vCPU-minutes."]}}